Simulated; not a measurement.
{"formula": "Sr3Al2Sn2", "space_group": "Immm", "property": "electron–phonon coupling and superconductivity", "method": {"name": "Harmonic phonons and their coupling to the electrons by linear response in r²SCAN, without spin–orbit coupling, and then the isotropic Eliashberg equations, with an assumed μ* of 0.13, the conventional value (arXiv:cond-mat/9604124), which we take at the phonons' root mean square energy", "program": "dft", "known_error": "In our tests on 39 superconductors it gave 0.3 to 5.5 times the measured transition temperature, and typically 1.3 times, on 20 its λ was typically 1.5 times the value inferred from experiment, and a few metals that hardly superconduct, or don't, got transitions of up to 12 K."}, "notes": ["The mesh of phonons stands for a supercell 13 Å wide. The electrons' smearing of 0.4 eV, with which the phonons were calculated, can hide a weak charge-density wave. For the sums over the Fermi surface, the phonons and their coupling were interpolated onto a much denser mesh.", "A transition temperature of zero means that none was found down to 0.1 K.", "Our own script gets the gap at 0 K, which is Δ and not 2Δ, from the isotropic transition by Mitrović's fit, the coherence length from that gap, and the penetration depth from λ and the plasma energy, as means over directions for a crystal without defects."], "caution": "Some of these results are doubtful; see the notes after them.", "values": {"electron_phonon_coupling_lambda": 0.37, "lambda_by_the_element_that_moves": {"Sr": 0.17, "Al": 0.12, "Sn": 0.08}, "three_lowest_branches_share_of_lambda_percent": 9, "most_strongly_coupled_share_of_the_zone_that_gives_half_of_lambda_percent": 34, "superconducting_temperature_K": 0.12, "superconducting_temperature_at_other_mu_star_K": {"0.10": 0.35, "0.16": 0}, "superconducting_temperature_anisotropic_K": 0.14, "superconducting_temperature_by_mcmillans_formula_K": 0.13, "superconducting_temperature_by_allen_and_dynes_formula_K": 0.13, "superconducting_gap_meV": 0.018, "london_penetration_depth_nm": 100, "coherence_length_nm": 3900, "sommerfeld_coefficient_with_phonon_enhancement_mJ_per_K2_per_mol_of_formula_units": 6.7, "states_of_both_spins_at_fermi_level_per_eV_per_atom": 0.3, "plasma_energy_eV": 2.3, "root_mean_square_fermi_speed_1e6_m_per_s": 0.47, "coupling_weighted_logarithmic_mean_phonon_energy_meV": 14, "coupling_weighted_root_mean_square_phonon_energy_meV": 16, "lambda_times_mean_square_phonon_energy_meV2": 95, "phonon_energy_below_which_half_of_lambda_lies_meV": 13, "highest_phonon_energy_meV": 49}, "structure": {"cell": {"a": 4.492, "b": 4.989, "c": 19.94}, "sites": [["Sr", "2a", 0, 0, 0], ["Sr", "4j", 0.5, 0, 0.1824], ["Al", "4i", 0, 0, 0.4367], ["Sn", "4j", 0.5, 0, 0.3592]], "relaxed_in": "r²SCAN", "starting_structure": "a measured one from the Crystallography Open Database"}, "ground_state": {"method": "r²SCAN", "program": "dft", "energy_above_hull_meV_per_atom": 0, "magnetic_order": "none"}, "notes_on_the_results": {"notes": ["The density of states is averaged over much less than 0.1 eV, and a mean over that range differs from it.", "The anisotropic transition temperature is from equations that let the gap vary over the Fermi surface, and follow the density of states away from the Fermi level. At a quarter of that temperature, the middle 90% of the states at the Fermi level have gaps of 0.015 to 0.024 meV, a spread of 46% of their mean. With a transition under 1 K, that spread is unsure, and isn't among the values.", "With an eighth of the points on the mesh for the Fermi surface, λ comes out 2% higher, and the transition within 0.1 K. The full mesh's density of states is within 3% of the converged one. The phonons' own mesh wasn't refined. The phonons were calculated directly at none of the wavevectors that would double the primitive cell, so an instability there could be missed."]}, "run_times": {"this_property": ["r²SCAN single point, 2 runs (7 atoms): 5 s (48 k-points) and 13 s (384 k-points) on 4 vCPUs (AMD EPYC).", "r²SCAN relaxation (7 atoms, 160 k-points, 2 steps): 7 s on 16 vCPUs (AMD EPYC).", "r²SCAN DFPT electron–phonon coupling with its ground state, Boltzmann resistivity and Eliashberg equations (7 atoms, 72 k-points, 9-point q-mesh, 1,944-point fine k- and q-mesh): 38 min on 16 vCPUs (AMD EPYC).", "Together these used 10 vCPU-hours."]}}